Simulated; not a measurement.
{"formula": "Ba4PdAg", "space_group": "C2/c", "property": "one free layer's structure and bands, and the energy to peel it off the crystal", "method": {"name": "r²SCAN+rVV10", "program": "dft", "known_error": "In our tests its exfoliation energies lay within the wide scatter of measurements for three crystals and 35% under the one measurement for a fourth, and of gapless layers only graphene has been compared, whose work function it put 0.3 eV too low."}, "notes": ["The layer's values leave out spin–orbit coupling.", "The layer was relaxed with about 14 Å of vacuum between its images, keeping its symmetry, and wasn't tested for distortions or unstable vibrations. Its cell is converged to about 0.3% by its stress, with any steps made between relaxations in fixed cells.", "The space group and the ground state are the bulk crystal's, as are the sizes of the errors in the later notes, though their warnings about the method hold for the layer too."], "caution": "Some of these results are doubtful; see the notes after them.", "structure": {"free_layer": {"layer_group_in_its_standard_setting": "p112/a", "cell": {"a": 7.921, "b": 7.924, "gamma": 106.06}, "columns": ["element", "x", "y", "height_Å"], "atoms": [["Ba", 0.5282, 0.7455, -3.415], ["Ba", 0.9718, 0.2545, -3.415], ["Ba", 0.008, 0.7678, -0.968], ["Ba", 0.492, 0.2322, -0.968], ["Ba", 0.508, 0.7678, 0.968], ["Ba", 0.992, 0.2322, 0.968], ["Ba", 0.0282, 0.7455, 3.415], ["Ba", 0.4718, 0.2545, 3.415], ["Pd", 0.75, 0.0, -1.368], ["Pd", 0.25, 0.0, 1.368], ["Ag", 0.25, 0.5, -1.299], ["Ag", 0.75, 0.5, 1.299]], "relaxed_in": "r²SCAN+rVV10"}, "bulk_crystal": {"cell": {"a": 9.487, "b": 18.262, "c": 8.008, "beta": 125.66}, "sites": [["Ba", "8f", 0.2335, 0.1869, 0.2422], ["Ba", "8f", 0.2363, 0.0547, 0.7357], ["Pd", "4e", 0, 0.0692, 0.25], ["Ag", "4e", 0, 0.5715, 0.25]], "relaxed_in": "r²SCAN+rVV10", "starting_structure": "a calculated one from the Alexandria database"}}, "values": {"exfoliation_energy_meV_per_Å2": 37.3, "exfoliation_energy_meV_per_atom": 192, "layer_band_gap_eV": 0.0, "layer_states_at_fermi_level_per_eV_per_atom": 0.85, "layer_work_function_eV": 2.37, "layer_magnetic_order": null, "layer_thickness_between_outermost_nuclei_Å": 6.83, "layer_strain_when_freed_percent": {"least": -2.8, "greatest": 0.5}, "layer_spacing_in_the_crystal_Å": 9.13, "shortest_contact_between_layers_Å": 4.58}, "ground_state": {"method": "r²SCAN+rVV10", "program": "dft", "energy_above_hull_meV_per_atom": 56, "magnetic_order": "ferromagnetic", "kind_of_order_is_decided_in_this_method": false}, "notes_on_the_results": {"notes": ["Those differ slightly, which adds to the error of any difference between the runs, and can by itself fail a check.", "The crystal's moments died in the free layer, and its values are without them. But its runs passed through a lower state on the way, so it may well be magnetic, and no order is given.", "The shortest contact between the crystal's layers is Ba–Ba, which may be partly a chemical bond, unlike those in the van der Waals crystals of our tests.", "The remaining notes are on the crystal's structure and ground state.", "The magnetic order is undecided, since no order with opposed spins was tried. DFT often gives a metal weak moments that the real one lacks, so this one's may not be real."]}, "run_times": {"this_property": ["r²SCAN+rVV10 single point, 5 runs (12 atoms, 392 k-points, spin-polarised): 4.8 to 7.8 min each on 16 vCPUs, summing to 30 min.", "r²SCAN+rVV10 single point, 4 runs (12 atoms, 49 k-points, cell with vacuum): from 55 s to 5.6 min (spin-polarised) on 16 vCPUs, summing to 14 min.", "r²SCAN+rVV10 relaxation in a fixed cell, 6 runs (12 atoms, 49 k-points, cell with vacuum): from 1.7 min (3 steps) to 4.4 min (7 steps) on 16 vCPUs, summing to 16 min.", "r²SCAN+rVV10 single point with band energies (12 atoms, 49 k-points, bands at 108 k-points, cell with vacuum): 84 s on 16 vCPUs (AMD EPYC).", "Together these used 17 vCPU-hours."]}}